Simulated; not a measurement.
{"formula": "BaCo3(P2O7)2", "space_group": "P2_1/c", "property": "surface energy and band edges", "of": {"face": "(0 0 1)", "termination": "2 O, with P2O at 1.49 Å, O at 1.63 Å and 2 O at 2.20 Å beneath it as cut"}, "method": {"name": "r²SCAN+U (U = 2.3 eV on Co) on a slab", "program": "dft"}, "notes": ["The cut isn't flat, but goes round some atoms.", "The cut breaks 13.4 Co–O (2.08 to 2.34 Å) and 6.7 Ba–O (2.77 to 2.81 Å) bonds per nm², for the two new faces together.", "In the slab, the orbitals that have a U started from the crystal's own filling. The free atoms were slightly shaken. The outer ions' other fillings weren't searched, and one may lie lower.", "The slab is bare and stoichiometric. A learned potential (PET-OMat) chose its cut and starting positions, from which r²SCAN+U relaxed it.", "The remaining notes are on the crystal's structure and ground state.", "In our tests on oxides, the gap in r²SCAN with a U missed measured ones by 0.5 eV on average, and was about as often too wide as too narrow.", "r²SCAN+U can choose the wrong magnetic order, or give one to a crystal that really has none."], "caution": "Some of these results are doubtful; see the notes after them.", "structure": {"cell": {"a": 7.598, "b": 7.847, "c": 9.68, "beta": 112.83}, "sites": [["Ba", "2a", 0, 0, 0], ["Co", "2b", 0.5, 0, 0], ["Co", "4e", 0.3158, 0.123, 0.4739], ["P", "4e", 0.1103, 0.0478, 0.6991], ["P", "4e", 0.3996, 0.703, 0.1964], ["O", "4e", 0.0897, 0.5076, 0.8105], ["O", "4e", 0.1265, 0.165, 0.5812], ["O", "4e", 0.1926, 0.6358, 0.1792], ["O", "4e", 0.2343, 0.1106, 0.8586], ["O", "4e", 0.361, 0.6268, 0.6176], ["O", "4e", 0.4784, 0.5765, 0.1149], ["O", "4e", 0.49, 0.2078, 0.134]], "relaxed_in": "r²SCAN+U (U = 2.3 eV on Co)", "starting_structure": "a measured one from the Crystallography Open Database", "slab": {"atoms": 88, "thickness_A": 17.8, "surface_cell": {"a": 7.6, "b": 7.85, "gamma": 90.0}}}, "values": {"surface_energy_J_per_m2": null, "ionisation_energy_eV": null, "electron_affinity_eV": null}, "ground_state": {"method": "r²SCAN+U", "program": "dft", "energy_above_hull_meV_per_atom": 0, "magnetic_order": "antiferromagnetic"}, "notes_on_the_results": {"notes": ["The slab, or the cell that it's set against, may not have kept the crystal's state of spins and orbitals. More than 3.5 Å below the face, neighbouring atoms move 0.5 Å against each other as the slab relaxes, so it may no longer be a piece of this crystal. So its figures are unreliable, and none is given as a value."], "on_the_method": {"known_error": "None applies, since it gives no value."}}, "run_times": {"this_property": ["The learned potential PET-OMat, first guess at the structure, which DFT may not use (44 atoms): 12 s on 4 vCPUs (Intel Xeon).", "The learned potential PET-OMat, screening and relaxations of candidate slabs, 4 runs: from 3.1 min (at most 96 atoms, 1 face) to 14 min (at most 200 atoms, 7 faces) on 16 vCPUs, summing to 29 min.", "r²SCAN+U relaxation in a fixed cell, 6 runs (spin-polarised): from 2.6 min (44 atoms, 3×3×3 k-mesh, 6 steps) to 23 min (88 atoms, 9 k-points, cell with vacuum, 30 steps) on 16 vCPUs (AMD EPYC), summing to 50 min.", "r²SCAN+U single point, 6 runs (spin-polarised): from 20 s (44 atoms, 3×3×3 k-mesh) to 2.5 min (88 atoms, 9 k-points, cell with vacuum) on 16 vCPUs, summing to 8.0 min.", "r²SCAN+U single point with band energies, 2 runs (44 atoms, bands at 1 k-point, spin-polarised): 10 s (12 k-points) and 22 s (20 k-points) on 16 vCPUs.", "HSE06 single point with band energies (44 atoms, 12 k-points, bands at 2 k-points, spin-polarised): 2.8 min on 16 vCPUs (AMD EPYC).", "Together these used 24 vCPU-hours.", "These runs were for 3 cuts of its faces together."]}}